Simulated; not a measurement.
{"formula": "LuMn4Al8", "space_group": "I4/mmm", "property": "magnetic ordering temperature, exchange couplings and magnons", "method": {"name": "r²SCAN linear response, with a classical Monte Carlo", "program": "The DFT code and UppASD 6.0.2"}, "notes": ["The spins are turned slightly, with all the electrons free to relax, and the energy is mapped on E = −Σ J e·e over pairs of unit vectors, so a positive J favours parallel spins.", "The Curie–Weiss temperature is much rougher than an ordering temperature, and can have the wrong sign where couplings compete.", "A coupling's neighbours are the number of such pairs that an atom of its first site has, on average.", "The remaining notes are on the crystal's structure and ground state.", "A non-collinear magnetic order, of which none was calculated, may be lower.", "r²SCAN can give a metal moments that are too large, or that the real one lacks, and can choose the wrong order."], "caution": "Some of these results are doubtful; see the notes after them.", "structure": {"cell": {"a": 8.835, "c": 5.066}, "sites": [["Lu", "2a", 0, 0, 0], ["Mn", "8f", 0.25, 0.25, 0.25], ["Al", "8i", 0.3405, 0, 0], ["Al", "8j", 0.2804, 0.5, 0]], "relaxed_in": "r²SCAN", "starting_structure": "a calculated one from the Materials Project"}, "values": {"neel_temperature_K": 770, "mean_field_temperature_K": 1020, "curie_weiss_temperature_K": -898, "model_keeps_the_order": true, "magnon_bandwidth_meV": 337, "fastest_magnon_speed_km_per_s": 120, "slowest_magnon_speed_km_per_s": 56, "mean_spins_with_what_they_induce_μB": {"Mn": 2.45}, "chief_couplings": [{"pair": "Mn–Mn", "distance_Å": 2.53, "neighbours": 2, "spins": "opposed", "J_meV": -30.7}, {"pair": "Mn–Mn", "distance_Å": 4.42, "neighbours": 4, "spins": "opposed", "J_meV": -22.5}, {"pair": "Mn–Mn", "distance_Å": 5.07, "neighbours": 2, "spins": "parallel", "J_meV": -47.5}, {"pair": "Mn–Mn", "distance_Å": 5.09, "neighbours": 4, "spins": "parallel", "J_meV": 21.8}, {"pair": "Mn–Mn", "distance_Å": 5.09, "neighbours": 4, "spins": "parallel", "J_meV": -4.4}, {"pair": "Mn–Mn", "distance_Å": 6.25, "neighbours": 2, "spins": "parallel", "J_meV": 13.0}, {"pair": "Mn–Mn", "distance_Å": 6.25, "neighbours": 2, "spins": "parallel", "J_meV": 1.4}, {"pair": "Mn–Mn", "distance_Å": 6.72, "neighbours": 8, "spins": "opposed", "J_meV": -5.2}, {"pair": "Mn–Mn", "distance_Å": 6.74, "neighbours": 4, "spins": "opposed", "J_meV": -5.6}, {"pair": "Mn–Mn", "distance_Å": 6.74, "neighbours": 2, "spins": "opposed", "J_meV": 1.6}, {"pair": "Mn–Mn", "distance_Å": 6.74, "neighbours": 2, "spins": "opposed", "J_meV": -1.2}]}, "measured": ["Measured: Curie-Weiss temperature 10 K (ThMn12 type)."], "ground_state": {"method": "r²SCAN", "program": "dft", "energy_above_hull_meV_per_atom": 0, "magnetic_order": "antiferromagnetic"}, "notes_on_the_results": {"notes": ["With all its spins parallel, the crystal lies 31 meV per spin above this order in r²SCAN, which is far less than in the model. So its spins don't follow the model, and none of these values can be relied on.", "In this calculation it is a metal.", "All of one atom's couplings add up to: Mn +263 meV. In such a sum each counts as positive where it favours this order. The model fades them out between 12 and 24 Å, and each sum is of the faded ones, though the chief couplings are given whole. Couplings that aren't listed change these sums markedly. In the model, parallel spins lie 248 meV per spin above this order, with the structure held.", "In the model this order is stable against every small turn, so no spiral, canting or other order lies lower.", "Couplings that oppose this order cancel 39% of those that favour it. The Monte Carlo's figure is sensitive to errors in that share.", "The magnons are from linear spin-wave theory without anisotropy. The higher magnons would be broadened by the electrons' spin flips.", "The response is on a k-mesh of 250 points, with a smearing of 0.1 eV.", "A metal's distant couplings converge slowly. In our test on 142 metals of up to 16 atoms, by the force theorem, a k-mesh 1.5 times as fine, with the couplings faded out by 36 Å, changed the mean-field temperature by a median 1%. It changed those stiffnesses and magnon speeds that we would give as values by a median 3%, and one in ten by over 14%, and it reversed the order's stability against small turns in 9 of the metals.", "The remaining notes are on the crystal's structure and ground state.", "Against the structure on which the magnetic orders were first compared, the lowest one's relaxation strains the crystal by up to 2.5%."]}, "run_times": {"this_property": ["r²SCAN single point (26 atoms, 54 k-points, spin-polarised, light settings): 21 s on 4 vCPUs (AMD EPYC).", "r²SCAN single point with exchange couplings (26 atoms, 250 k-points, spin-polarised): 7.6 min on 16 vCPUs (Intel Xeon).", "UppASD, classical Heisenberg Monte Carlo temperature scan with the model's ground state and spin waves (8 spins and 4,776 couplings per cell, supercells of some thousands of spins): 4.9 min on 4 vCPUs (AMD EPYC).", "Together these used 2.4 vCPU-hours."]}}